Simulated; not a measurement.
{"material": "amorphous Hf₅₉Si₄₁ oxide", "family": "amorphous high-κ oxides", "design": {"base": "Hf", "second": "Si", "second_percent": 41, "third": null, "third_percent": 0, "fourth": null, "fourth_percent": 0, "nitrogen": 0}, "nominal_atomic_percent": {"Hf": 19.67, "O": 66.67, "Si": 13.67}, "method": "One cell of this glass, which learned potentials quenched from the melt and DFT then relaxed. One cell's values scatter about the glass's. Springs kept the hot anions from pairing. So fast a quench leaves more disorder than a real glass has, and the composition may really crystallise or unmix. VASP then calculated the cells in r²SCAN+rVV10 at one k-point, without spin. A cell counts as relaxed if no force is over 0.15 eV/Å. A learned potential proposes how the ions follow a strain or a field, and directions in which it slides are pinned. That can leave one cell's modulus a fifth too high. The moduli are Voigt's averages, an upper bound. Neighbours are counted within 1.32 times the cation's usual distance to its three nearest anions, and their means are over the cations. The mean bond length averages each kind of bond's median. The formation energy is from the elements' crystals and molecules, whose runs had their own cutoff and k-meshes, with no correction. The electrons' responses are plain r²SCAN's. The spectrum is of independent electrons on a finer mesh, with the empty bands raised by HSE06's shift. Tauc's line is fitted where α is 30,000 to 200,000 per cm, and no gap is given where it ends well below the cells' lowest transitions. The index is at 633 nm, from ε∞ in a finite field, with that spectrum's dispersion.", "check_against_measurements": {"summary": "Against measurements on dense films and bulk glasses of oxides and oxynitrides, this method's mean error, and its root-mean-square error in a change, were: density 1% low and 5% (45 cases); Young's modulus 18% low and 21% (29 cases); index 1% high and 3% (34 cases); dielectric constant κ 3% low and 37% (76 cases); Tauc gap 13% low and 23% (31 cases, and 1 with no value). Over amorphous materials of all sorts, they were 1% high and 2% for 50 bond lengths, and 1% high and 13% for 53 coordination numbers. No formation energy or thermal conductivity was compared.", "properties": {"density": {"bar": "met", "least_change_taken_as_resolved": "12%"}, "Young's modulus": {"bar": "missed, with an error in a change of 21% (23% among films), against a bar of 11% and 64% for predicting no change", "least_change_taken_as_resolved": "26%"}, "refractive index": {"bar": "missed, with an error in a change of 4.1% among films, against a bar of 3.5% and 19% for predicting no change", "least_change_taken_as_resolved": "7%"}, "dielectric constant κ": {"bar": "missed, with an error in a change of 37% (45% among films), against a bar of 15% and 90% for predicting no change", "least_change_taken_as_resolved": "57%"}, "Tauc gap": {"bar": "missed, with an error in a change of 23%, against a bar of 9% and 39% for predicting no change", "least_change_taken_as_resolved": "26%"}, "mean bond length": {"bar": "missed, with an error in a change of 2.7% among films, against a bar of 2% and 22% for predicting no change", "least_change_taken_as_resolved": "4%"}, "mean coordination number": {"bar": "missed, with an error in a change of 13% (15% among films), against a bar of 10% and 69% for predicting no change", "least_change_taken_as_resolved": "17%"}}}, "atoms_in_the_cell": {"Hf": 20, "O": 68, "Si": 14}, "density_g_per_cm3": 6.275, "youngs_modulus_gpa": 106.908, "mean_coordination": 5.265, "mean_bond_length_angstrom": 1.96, "formation_energy_ev_per_atom": -3.373, "bulk_modulus_gpa": 98.304, "shear_modulus_gpa": 40.534, "failures": [], "structure_from_the_learned_potential": {"cubic_cell_side_angstrom": 11.038, "positions_angstrom": {"Hf": [[3.507, 3.931, 10.452], [5.215, 6.68, 5.501], [10.11, 4.298, 4.934], [10.908, 0.676, 9.239], [9.267, 8.132, 6.1], [2.251, 10.586, 2.788], [3.992, 1.671, 4.628], [0.969, 2.651, 0.824], [5.376, 10.766, 2.41], [4.28, 8.966, 7.763], [8.648, 0.441, 4.069], [4.315, 3.942, 7.045], [6.993, 2.85, 5.7], [8.277, 1.285, 0.342], [0.781, 4.021, 8.438], [7.795, 6.483, 3.562], [7.49, 0.188, 7.849], [6.241, 3.255, 2.092], [6.37, 9.749, 5.406], [7.069, 7.519, 8.601]], "O": [[2.537, 9.372, 7.022], [1.298, 3.937, 10.376], [6.543, 1.234, 1.527], [2.823, 4.001, 8.342], [0.768, 4.923, 6.466], [0.743, 0.645, 1.634], [2.991, 6.57, 2.893], [5.003, 2.225, 6.389], [0.134, 2.678, 5.313], [3.809, 1.007, 2.642], [10.782, 3.445, 2.132], [10.582, 0.407, 4.175], [3.918, 9.184, 2.84], [2.003, 1.163, 4.219], [4.935, 3.793, 0.789], [5.383, 7.035, 7.612], [10.22, 7.554, 0.108], [4.86, 10.966, 4.678], [7.089, 0.185, 9.928], [7.23, 2.347, 7.804], [5.7, 2.599, 3.954], [4.706, 8.555, 5.728], [0.339, 2.23, 8.153], [2.896, 3.378, 5.541], [5.172, 3.582, 8.994], [1.834, 7.792, 0.295], [3.355, 5.729, 5.909], [0.891, 0.193, 6.369], [8.32, 7.369, 1.92], [3.466, 8.297, 9.44], [7.099, 7.563, 5.242], [1.692, 9.557, 4.434], [1.686, 10.998, 9.606], [0.541, 6.463, 2.067], [9.939, 10.609, 10.838], [0.073, 8.676, 6.389], [7.761, 7.068, 10.373], [10.314, 2.021, 10.782], [5.931, 8.99, 9.346], [0.234, 9.241, 1.812], [4.41, 0.018, 9.862], [6.963, 10.316, 3.484], [5.623, 10.448, 7.253], [2.235, 4.234, 1.682], [3.344, 5.841, 10.316], [8.686, 9.695, 5.051], [8.579, 2.56, 4.482], [6.751, 4.912, 3.044], [7.79, 9.078, 7.426], [9.457, 6.482, 4.956], [2.804, 1.893, 10.96], [7.436, 2.801, 10.35], [4.391, 7.507, 0.888], [5.428, 7.103, 3.436], [5.947, 4.716, 6.029], [8.727, 4.239, 6.435], [5.886, 9.796, 0.782], [9.229, 4.943, 3.221], [8.291, 2.964, 1.663], [10.041, 4.836, 8.729], [7.369, 4.855, 8.617], [9.157, 0.198, 2.017], [1.279, 5.022, 4.062], [2.918, 10.393, 0.853], [7.365, 0.712, 5.804], [9.396, 0.155, 8.115], [9.166, 5.204, 0.626], [8.692, 6.713, 7.573]], "Si": [[1.799, 5.526, 2.549], [6.791, 3.366, 9.032], [2.064, 4.797, 5.485], [0.612, 1.168, 5.097], [8.782, 5.114, 7.833], [8.827, 6.803, 0.485], [4.201, 7.603, 2.487], [3.287, 7.39, 10.723], [9.379, 4.148, 1.819], [1.322, 9.65, 6.016], [0.455, 7.75, 1.066], [10.531, 10.647, 1.308], [2.934, 0.27, 10.584], [5.777, 10.265, 10.321]]}}, "structure_relaxed_by_dft": {"cubic_cell_side_angstrom": 11.016, "positions_angstrom": {"Hf": [[3.504, 3.917, 10.435], [5.214, 6.652, 5.48], [10.083, 4.291, 4.903], [10.886, 0.656, 9.193], [9.24, 8.115, 6.082], [2.239, 10.571, 2.801], [3.985, 1.661, 4.645], [0.964, 2.64, 0.822], [5.352, 10.755, 2.406], [4.272, 8.959, 7.737], [8.62, 0.441, 4.042], [4.306, 3.927, 7.045], [6.979, 2.858, 5.675], [8.264, 1.278, 0.334], [0.772, 4.033, 8.435], [7.787, 6.479, 3.543], [7.453, 0.211, 7.823], [6.235, 3.249, 2.096], [6.376, 9.715, 5.392], [7.046, 7.51, 8.565]], "O": [[2.531, 9.378, 7.004], [1.287, 3.936, 10.367], [6.533, 1.232, 1.539], [2.806, 3.982, 8.331], [0.759, 4.919, 6.463], [0.741, 0.631, 1.635], [3.006, 6.544, 2.896], [5.003, 2.212, 6.387], [0.142, 2.682, 5.32], [3.794, 1.025, 2.651], [10.764, 3.434, 2.141], [10.555, 0.42, 4.153], [3.903, 9.16, 2.843], [2.0, 1.146, 4.238], [4.939, 3.799, 0.786], [5.365, 7.017, 7.586], [10.218, 7.519, 0.071], [4.859, 10.934, 4.66], [7.074, 0.197, 9.909], [7.216, 2.358, 7.788], [5.694, 2.58, 3.951], [4.704, 8.528, 5.717], [0.331, 2.234, 8.147], [2.891, 3.368, 5.534], [5.156, 3.569, 8.989], [1.845, 7.783, 0.309], [3.35, 5.72, 5.896], [0.85, 0.186, 6.376], [8.317, 7.358, 1.895], [3.468, 8.297, 9.425], [7.101, 7.531, 5.239], [1.662, 9.524, 4.429], [1.686, 10.979, 9.597], [0.544, 6.437, 2.058], [9.925, 10.58, 10.801], [0.067, 8.646, 6.408], [7.742, 7.055, 10.33], [10.291, 2.001, 10.759], [5.925, 8.984, 9.31], [0.212, 9.203, 1.811], [4.406, 0.032, 9.839], [6.943, 10.288, 3.471], [5.602, 10.442, 7.233], [2.241, 4.213, 1.679], [3.338, 5.83, 10.282], [8.677, 9.669, 5.011], [8.571, 2.57, 4.459], [6.73, 4.888, 3.1], [7.744, 9.074, 7.364], [9.452, 6.467, 4.942], [2.805, 1.898, 10.949], [7.421, 2.805, 10.343], [4.402, 7.482, 0.882], [5.448, 7.113, 3.42], [5.937, 4.701, 6.039], [8.706, 4.247, 6.419], [5.877, 9.776, 0.781], [9.206, 4.951, 3.193], [8.276, 2.951, 1.664], [10.001, 4.826, 8.735], [7.34, 4.86, 8.6], [9.13, 0.185, 2.003], [1.275, 5.001, 4.054], [2.935, 10.38, 0.869], [7.362, 0.713, 5.782], [9.357, 0.143, 8.096], [9.144, 5.182, 0.602], [8.677, 6.713, 7.555]], "Si": [[1.804, 5.507, 2.546], [6.776, 3.369, 9.024], [2.054, 4.786, 5.483], [0.597, 1.168, 5.099], [8.757, 5.112, 7.819], [8.815, 6.784, 0.457], [4.204, 7.589, 2.479], [3.29, 7.378, 10.699], [9.363, 4.138, 1.805], [1.3, 9.625, 6.012], [0.454, 7.723, 1.058], [10.506, 10.614, 1.299], [2.936, 0.276, 10.572], [5.769, 10.248, 10.299]]}}, "run_times": ["melt and quench on the learned potential PET-MAD-S 1.6 (with VASP's single points, to correct its pressure), 5 runs (99 to 102 atoms): 5,980 to 8,177 s each on 4 vCPUs (AMD EPYC).", "r²SCAN+rVV10 relaxation in VASP, 6 runs (99 to 102 atoms): 258 to 719 s each on 16 vCPUs (AMD EPYC, Intel Xeon).", "r²SCAN response to a field in VASP, 4 runs (102 atoms): 1,196 to 2,881 s each on 16 vCPUs (AMD EPYC, Intel Xeon).", "r²SCAN+rVV10 force constants in VASP, 4 runs (102 atoms): 516 to 762 s each on 16 vCPUs (AMD EPYC, Intel Xeon).", "r²SCAN+rVV10 elastic constants in VASP, 6 runs (99 to 102 atoms): 845 to 1,359 s each on 16 vCPUs (AMD EPYC, Intel Xeon).", "HSE06 levels in VASP, 4 runs (102 atoms): 194 to 267 s each on 16 vCPUs (AMD EPYC, Intel Xeon).", "r²SCAN optical spectrum in VASP, 4 runs (102 atoms): 442 to 910 s each on 16 vCPUs (AMD EPYC, Intel Xeon).", "melt and quench on the learned potential PET-MAD-S 1.6 (102 atoms): 8,624 s on 4 vCPUs (AMD EPYC)."]}